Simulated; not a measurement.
{"formula": "Nb5W", "space_group": "Cmmm", "property": "plasma frequency and Fermi velocity", "method": {"name": "r²SCAN", "program": "The DFT code and BoltzTraP2 26.3.1", "known_error": "In our tests on 28 metals, its plasma frequencies missed the measured ones by 13% in the median and were mostly too high, most of all in the magnets Fe and FeSn, at 1.7 and 2.6 times the measured."}, "notes": ["BoltzTraP2 interpolated the bands from 6047 irreducible k-points. The sums over the Fermi surface are at 300 K, without spin–orbit coupling. The plasma frequency is Drude's, unscreened. All electrons are taken to have one mean free path λ, which isn't calculated. Correlations that make electrons heavier are left out."], "structure": {"cell": {"a": 4.621, "b": 13.951, "c": 3.269}, "sites": [["Nb", "2a", 0, 0, 0], ["Nb", "4i", 0, 0.3374, 0], ["Nb", "4j", 0, 0.1664, 0.5], ["W", "2c", 0.5, 0, 0.5]], "relaxed_in": "r²SCAN", "starting_structure": "a calculated one from the Alexandria database"}, "values": {"plasma_frequency_eV": 7.6, "rms_fermi_velocity_1e5_m_per_s": 5.8, "resistivity_times_mean_free_path_1e-16_ohm_m2": 5.33, "lowest_plasma_frequency_eV": 7.17, "highest_plasma_frequency_eV": 8.31, "resistivity_times_mean_free_path_along_best_axis_1e-16_ohm_m2": 4.48, "resistivity_times_mean_free_path_along_worst_axis_1e-16_ohm_m2": 6.01}, "ground_state": {"method": "r²SCAN", "program": "dft", "energy_above_hull_meV_per_atom": 13, "magnetic_order": "none"}, "notes_on_the_results": {"notes": ["The plasma frequency is 8.31 eV along c, 7.28 along a and 7.17 along b, with a root mean square of 7.60. On their own k-mesh, these sums have 1.15 states per eV and atom at the Fermi level.", "The resistivity times λ is 4.48 × 10⁻¹⁶ Ω m² along c, 5.77 along a and 6.01 along b, with a harmonic mean of 5.33."]}, "run_times": {"this_property": ["r²SCAN single point with band energies (6 atoms, 384 k-points, bands at 132 k-points): 11 s on 4 vCPUs (AMD EPYC).", "r²SCAN single point with band energies, 11 runs (6 atoms, 384 k-points): from 6 s (bands at 320 k-points) to 18 s (bands at 2,015 k-points) on 16 vCPUs (AMD EPYC), summing to 2.0 min.", "BoltzTraP2, band interpolation and Boltzmann transport, 4 runs (6 atoms, 8 bands): from 11 s (132 irreducible k-points) to 35 s (2,194 irreducible k-points) on 4 vCPUs (AMD EPYC), summing to 72 s.", "BoltzTraP2, band interpolation and Boltzmann transport (6 atoms, 8 bands, 6,047 irreducible k-points): 1.8 min on 32 vCPUs (AMD EPYC).", "Together these used 94 vCPU-minutes."]}}